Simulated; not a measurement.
{"material": "amorphous Sc₀.₆Y₀.₄O₁.₅ on GaN", "family": "amorphous insulators on GaN and silicon carbide", "design": {"channel": "GaN", "host": "Sc", "guest": "Y", "share": 0.4, "nitrogen": 0}, "what": "one cell of amorphous Sc₀.₆Y₀.₄O₁.₅", "formula": "Sc24Y16O60", "method": "Quenched from the melt with the learned potential PET-MAD, which also gave the vibrations, and relaxed with its cell in r²SCAN (our DFT code). The gap with vibrations is from one snapshot, so its difference from the gap at rest is noisy. A gap is at Γ. It passes over one filled level for every 20 anions, and up to as many empty ones that are spread over fewer than ten atoms. The optical permittivity is from r²SCAN in VASP.", "check_against_measurements": {"summary": "Barriers for holes were compared with 18 photoemission values from three groups, mostly of simple oxides on GaN. A change of insulator within one group's values was 0.63 eV off, against 1.03 eV for predicting no change, but among the metal oxides alone it was hardly better than predicting no change. Barriers for electrons failed the same check (1.6 eV off, no better than no change), and oxynitrides, the interface's own dipole and the other properties are unchecked.", "properties": {"barrier for holes": {"bar": "missed, with an error in a change of 0.63 eV, where 0.5 was allowed and predicting no change gives 1.03", "least_change_taken_as_resolved": "0.65 eV"}}, "failed": {"barrier for electrons": "an error in a change of 1.63 eV, against a bar of 0.50 and 1.60 for predicting no change"}}, "known_limit": "Against 12 measured cases on GaN and SiC, ten of this method's conduction edges were within about 0.8 eV, as often high as low. MgO's was about 3 eV too low, and that of an oxide of Al and Ti 1.5 eV too high. So a change in the barrier for electrons between insulators was no better than predicting none.", "caveats": ["By our own rule, a cell is partly crystallised if its cations' strongest Bragg peak is over half a perfect crystal's. Glassy ones have 0.15 to 0.4 of it, and some lie between.", "The hybrid's gaps of these glasses can miss those of real films by about 2 eV either way. Silica's is 9.9 eV against a measured 8.9 (Afanas'ev and Stesmans, 2000), and MgO's barriers on GaN are 2.3 eV for holes and 0.1 for electrons, against a measured 1.2 and 2.8 (Supardan and colleagues, 2019)."], "quench_ps": 14.1, "partly_crystallised": false, "density_g_cm3": 4.314, "optical_permittivity_zz": 4.051, "gap_ev": {"r2scan": 4.233, "hse06": 5.347, "dielectric_dependent_pbe0": 6.07, "dielectric_dependent_pbe0_with_vibrations": 5.964}, "cations": {"Sc": {"anions_around": 5.625, "median_bond_angstrom": 2.104}, "Y": {"anions_around": 6.562, "median_bond_angstrom": 2.299}}, "largest_force_left_ev_angstrom": 0.06, "structure_from_learned_potential": {"lattice_angstrom": [[11.028, 0.0, 0.0], [0.0, 11.028, 0.0], [0.0, 0.0, 11.028]], "sites_fractional": [["Sc", 0.8529, 0.6289, 0.7733], ["O", 0.8351, 0.0799, 0.8325], ["O", 0.5027, 0.7248, 0.5128], ["Y", 0.5879, 0.9468, 0.1359], ["Sc", 0.2405, 0.2319, 0.8197], ["Sc", 0.2929, 0.5006, 0.73], ["Y", 0.0657, 0.5207, 0.9883], ["Sc", 0.9107, 0.2044, 0.4528], ["O", 0.1462, 0.9033, 0.8944], ["O", 0.9107, 0.457, 0.8487], ["O", 0.718, 0.5774, 0.3486], ["Sc", 0.6352, 0.7492, 0.3514], ["O", 0.6252, 0.3132, 0.1273], ["Y", 0.3851, 0.5771, 0.4494], ["O", 0.5404, 0.8482, 0.7556], ["Y", 0.579, 0.5073, 0.2005], ["Sc", 0.2926, 0.996, 0.0399], ["O", 0.1862, 0.1218, 0.1178], ["Sc", 0.3618, 0.5107, 0.9839], ["Y", 0.5691, 0.4643, 0.7418], ["O", 0.4235, 0.8495, 0.0421], ["O", 0.9788, 0.1422, 0.2437], ["Y", 0.6938, 0.4277, 0.4766], ["O", 0.6936, 0.6074, 0.8812], ["Y", 0.8068, 0.7379, 0.0466], ["Sc", 0.3518, 0.7239, 0.1681], ["O", 0.4542, 0.1002, 0.1114], ["O", 0.5796, 0.1823, 0.3637], ["Y", 0.7599, 0.4159, 0.9771], ["Sc", 0.0378, 0.2381, 0.0917], ["Sc", 0.1641, 0.1268, 0.308], ["O", 0.9645, 0.6945, 0.9115], ["Y", 0.1641, 0.0564, 0.5902], ["O", 0.9908, 0.6365, 0.403], ["Sc", 0.0993, 0.7548, 0.2957], ["Sc", 0.2447, 0.4135, 0.2324], ["O", 0.8703, 0.2816, 0.6252], ["Sc", 0.9931, 1.0, 0.8234], ["O", 0.7407, 0.8225, 0.2162], ["O", 0.575, 0.0904, 0.818], ["Sc", 0.7013, 0.9489, 0.8043], ["O", 0.7041, 0.5665, 0.6307], ["O", 0.7403, 0.0662, 0.1413], ["O", 0.5121, 0.4189, 0.3732], ["O", 0.7154, 0.0402, 0.6256], ["Y", 0.0892, 0.5219, 0.5346], ["Sc", 0.7184, 0.1927, 0.7145], ["O", 0.8686, 0.3009, 0.0854], ["O", 0.31, 0.249, 0.3234], ["O", 0.4896, 0.6147, 0.0517], ["O", 0.2315, 0.0014, 0.4092], ["O", 0.667, 0.8544, 0.967], ["Y", 0.1606, 0.7649, 0.7366], ["O", 0.8386, 0.3484, 0.361], ["O", 0.9351, 0.9075, 0.0633], ["Sc", 0.635, 0.7464, 0.631], ["Sc", 0.4708, 0.24, 0.2324], ["O", 0.4399, 0.5965, 0.8166], ["O", 0.7224, 0.829, 0.4893], ["O", 0.1033, 0.3194, 0.9304], ["O", 0.1405, 0.3929, 0.6896], ["O", 0.2397, 0.626, 0.6083], ["O", 0.3154, 0.172, 0.6609], ["O", 0.2015, 0.8455, 0.1473], ["O", 0.2903, 0.9015, 0.652], ["O", 0.7686, 0.5521, 0.1182], ["Sc", 0.072, 0.806, 0.0275], ["O", 0.2723, 0.7366, 0.3528], ["Sc", 0.879, 0.9742, 0.2336], ["Sc", 0.6429, 0.0259, 0.4575], ["O", 0.2493, 0.5742, 0.118], ["Sc", 0.7656, 0.2198, 0.2176], ["O", 0.4779, 0.0404, 0.5486], ["Sc", 0.4282, 0.0126, 0.7237], ["O", 0.7928, 0.8002, 0.7244], ["O", 0.0049, 0.6647, 0.1488], ["O", 0.9891, 0.8822, 0.3584], ["Y", 0.4371, 0.2527, 0.5131], ["O", 0.3736, 0.3614, 0.859], ["O", 0.6093, 0.3015, 0.6085], ["Y", 0.9139, 0.8073, 0.5332], ["O", 0.4846, 0.6609, 0.2799], ["O", 0.0812, 0.1441, 0.7631], ["O", 0.803, 0.0793, 0.381], ["O", 0.2071, 0.5926, 0.8738], ["Y", 0.9031, 0.5222, 0.262], ["O", 0.0739, 0.3996, 0.1732], ["O", 0.0301, 0.916, 0.662], ["Sc", 0.5327, 0.7323, 0.9127], ["O", 0.0843, 0.1916, 0.4677], ["O", 0.9938, 0.6586, 0.6526], ["Sc", 0.9947, 0.3153, 0.7619], ["O", 0.3965, 0.3813, 0.1202], ["O", 0.2182, 0.4838, 0.3911], ["O", 0.415, 0.4443, 0.6063], ["Y", 0.5014, 0.2184, 0.9512], ["O", 0.5371, 0.9131, 0.3314], ["O", 0.3387, 0.0958, 0.8903], ["Y", 0.3779, 0.8817, 0.4572], ["O", 0.6465, 0.3212, 0.853]]}, "structure_after_r2scan": {"lattice_angstrom": [[11.144, -0.076, 0.036], [-0.076, 10.773, -0.006], [0.036, -0.006, 11.1]], "sites_fractional": [["Sc", 0.8525, 0.6274, 0.7726], ["O", 0.8359, 0.0914, 0.8323], ["O", 0.5073, 0.7267, 0.5139], ["Y", 0.5917, 0.9492, 0.138], ["Sc", 0.2342, 0.2278, 0.8221], ["Sc", 0.2918, 0.4991, 0.729], ["Y", 0.0631, 0.516, 0.9855], ["Sc", 0.9118, 0.2021, 0.4587], ["O", 0.1312, 0.9014, 0.883], ["O", 0.9073, 0.4517, 0.8518], ["O", 0.7173, 0.5767, 0.3445], ["Sc", 0.6362, 0.7504, 0.3528], ["O", 0.626, 0.3137, 0.1288], ["Y", 0.3847, 0.5772, 0.4493], ["O", 0.543, 0.8506, 0.7556], ["Y", 0.5779, 0.5116, 0.1974], ["Sc", 0.2988, 0.0018, 0.0494], ["O", 0.189, 0.1293, 0.1223], ["Sc", 0.3595, 0.5131, 0.9824], ["Y", 0.5691, 0.4707, 0.7423], ["O", 0.4265, 0.8529, 0.0438], ["O", 0.9819, 0.1382, 0.2479], ["Y", 0.6917, 0.4284, 0.4744], ["O", 0.6906, 0.6073, 0.8779], ["Y", 0.8059, 0.7408, 0.0426], ["Sc", 0.3533, 0.7261, 0.1684], ["O", 0.454, 0.101, 0.1147], ["O", 0.5951, 0.19, 0.3598], ["Y", 0.759, 0.4122, 0.9813], ["Sc", 0.0333, 0.2343, 0.0968], ["Sc", 0.1646, 0.1286, 0.3108], ["O", 0.9622, 0.6932, 0.9095], ["Y", 0.1666, 0.0553, 0.589], ["O", 0.9954, 0.6246, 0.3973], ["Sc", 0.1021, 0.7453, 0.2906], ["Sc", 0.2491, 0.4115, 0.2299], ["O", 0.8697, 0.2832, 0.6257], ["Sc", 0.9842, 0.9907, 0.8093], ["O", 0.7396, 0.8229, 0.215], ["O", 0.5727, 0.0942, 0.8202], ["Sc", 0.6994, 0.9551, 0.8072], ["O", 0.7061, 0.5709, 0.6286], ["O", 0.7458, 0.07, 0.143], ["O", 0.5085, 0.4189, 0.3711], ["O", 0.7124, 0.0428, 0.6284], ["Y", 0.0897, 0.5071, 0.5305], ["Sc", 0.715, 0.1997, 0.7163], ["O", 0.8719, 0.3247, 0.1112], ["O", 0.3157, 0.2465, 0.3259], ["O", 0.489, 0.6167, 0.051], ["O", 0.2343, 0.0018, 0.4097], ["O", 0.6668, 0.859, 0.9682], ["Y", 0.1552, 0.7599, 0.7318], ["O", 0.8411, 0.3474, 0.3696], ["O", 0.9346, 0.9085, 0.0647], ["Sc", 0.6398, 0.7528, 0.6301], ["Sc", 0.474, 0.2436, 0.2361], ["O", 0.4362, 0.5992, 0.8182], ["O", 0.7276, 0.8314, 0.4882], ["O", 0.0928, 0.3091, 0.9313], ["O", 0.1401, 0.387, 0.6948], ["O", 0.2366, 0.6211, 0.6044], ["O", 0.3158, 0.1726, 0.6644], ["O", 0.2029, 0.8466, 0.1425], ["O", 0.2918, 0.8999, 0.6513], ["O", 0.7634, 0.5567, 0.1153], ["Sc", 0.0708, 0.8087, 0.0252], ["O", 0.2746, 0.7377, 0.3495], ["Sc", 0.8808, 0.9718, 0.2348], ["Sc", 0.6452, 0.0285, 0.4598], ["O", 0.2516, 0.5743, 0.1186], ["Sc", 0.7585, 0.2217, 0.2307], ["O", 0.479, 0.0454, 0.5487], ["Sc", 0.4275, 0.0143, 0.7245], ["O", 0.7972, 0.807, 0.7289], ["O", 0.0069, 0.6591, 0.1428], ["O", 0.9919, 0.8744, 0.3522], ["Y", 0.4352, 0.2552, 0.5152], ["O", 0.3658, 0.3607, 0.8608], ["O", 0.6071, 0.3045, 0.6096], ["Y", 0.9173, 0.7945, 0.5227], ["O", 0.485, 0.665, 0.2803], ["O", 0.0792, 0.1371, 0.7577], ["O", 0.8052, 0.0761, 0.3828], ["O", 0.2042, 0.5918, 0.8728], ["Y", 0.9012, 0.5108, 0.2518], ["O", 0.0831, 0.3954, 0.1735], ["O", 0.0306, 0.9096, 0.6484], ["Sc", 0.5321, 0.7357, 0.9131], ["O", 0.0856, 0.1959, 0.4693], ["O", 0.9904, 0.6468, 0.6479], ["Sc", 0.991, 0.3075, 0.7642], ["O", 0.4009, 0.3793, 0.1167], ["O", 0.222, 0.4784, 0.3905], ["O", 0.4154, 0.4456, 0.6072], ["Y", 0.4943, 0.2236, 0.9535], ["O", 0.541, 0.9184, 0.3339], ["O", 0.3372, 0.0933, 0.8928], ["Y", 0.3802, 0.8834, 0.4578], ["O", 0.6406, 0.3262, 0.8548]]}, "run_times": ["r²SCAN and HSE06 on the channel's crystal in our DFT code (4 atoms): 11 s on 16 vCPUs (Intel Xeon).", "melt, quench and vibrations of the glass with PET-MAD, 6 runs (100 atoms): 2,386 to 2,491 s each on 4 vCPUs (AMD EPYC).", "r²SCAN relaxation of the glass in our DFT code, 6 runs (100 atoms): 140 to 402 s each on 16 vCPUs (AMD EPYC, Intel Xeon).", "levels of the glass in our DFT code, once with HSE06 and twice with dielectric-dependent PBE0, 6 runs (100 atoms): 221 to 456 s each on 16 vCPUs (AMD EPYC, Intel Xeon).", "melt and quench of the insulator on the channel with PET-MAD, 10 runs (282 atoms): 940 to 3,531 s each on 16 vCPUs (AMD EPYC, Intel Xeon).", "r²SCAN relaxation of the stack in our DFT code, 10 runs (372 atoms): 369 to 1,076 s each on 16 vCPUs (AMD EPYC, Intel Xeon)."]}